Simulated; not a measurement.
{"formula": "Nb4ZnGaC2", "space_group": "P-6m2", "property": "relaxed structure and formation energy", "method": {"name": "r²SCAN", "program": "dft", "known_error": "On alloys and other crystals with few anions or none in our tests, it missed measured formation enthalpies by 0.05 eV per atom and volumes by 1.5% on average. Its competing phases and elements may have used any of our builds. Put on one zero, their energies agreed within 0.13 meV per atom in nine of ten, but about one magnetic run in fifty ended in another state."}, "notes": ["A learned potential took the relaxation's first steps, and DFT finished it. No distortion of lower symmetry was looked for, except any that an order of spins or orbitals brings, so the crystal may be unstable against one.", "The hull is built from a list of measured and predicted phases of these elements, in the same method. Most of those were relaxed by a learned potential and then loosely by DFT, which in a few left the potential's cell as it was.", "In our tests the cohesive energies of 22 transition metals missed by 0.4 eV per atom on average, and a compound carries its elements' errors in proportion.", "The states at the Fermi level are averaged over about 0.1 eV.", "A label such as Nb1 counts that element's sites, in the structure's order.", "Our list of phases has no other structure of this formula, so none was compared."], "structure": {"cell": {"a": 3.145, "c": 13.553}, "sites": [["Nb", "2g", 0, 0, 0.3399], ["Nb", "2h", "1/3", "2/3", 0.1622], ["Zn", "1a", 0, 0, 0], ["Ga", "1d", "1/3", "2/3", 0.5], ["C", "2i", "2/3", "1/3", 0.2493]], "relaxed_in": "r²SCAN", "before_relaxation": {"source": "a calculated one, made by putting other elements into a structure from the Materials Project or the Crystallography Open Database and relaxing it with the learned potential PET-OMat", "space_group": "P-6m2", "cell": {"a": 3.16, "c": 13.707}, "sites": [["Nb", "2g", 0, 0, 0.3408], ["Nb", "2h", "1/3", "2/3", 0.1635], ["Zn", "1a", 0, 0, 0], ["Ga", "1d", "1/3", "2/3", 0.5], ["C", "2i", "2/3", "1/3", 0.2511]]}}, "values": {"formation_energy_eV_per_atom": -0.518, "energy_above_hull_meV_per_atom": 45, "cohesive_energy_eV_per_atom": 6.18, "band_gap_eV": 0.0, "states_at_fermi_level_per_eV_per_atom": 0.37, "unenhanced_sommerfeld_coefficient_mJ_per_K2_per_mol_of_atoms": 0.88, "density_g_per_cm3": 7.59, "volume_Å3_per_atom": 14.52, "magnetic_order": "none", "dimensions_of_bonding": 3, "is_polar": false, "nearest_neighbours_Å": {"Nb–C": 2.17, "Nb–Ga": 2.83, "Nb–Zn": 2.85}, "neighbours": {"Nb1": "3 C at 2.19 Å, 3 Ga at 2.83 Å and 9 Nb (3 at 3.02 and 6 at 3.15 Å)", "Nb2": "3 C at 2.17 Å, 3 Zn at 2.85 Å and 9 Nb (3 at 3.02 and 6 at 3.15 Å)", "Zn": "6 Nb at 2.85 Å and 6 Zn at 3.15 Å [anticuboctahedron]", "Ga": "6 Nb at 2.83 Å and 6 Ga at 3.15 Å [anticuboctahedron]", "C": "6 Nb (3 at 2.17 and 3 at 2.19 Å) [CNb₆ octahedron]"}, "lowest_mixture_of_other_formulas": [{"formula": "Nb2GaC", "space_group": "P6_3/mmc", "share_of_atoms": 0.4, "formation_energy_eV_per_atom": -0.604, "structure_is_from": "the Materials Project"}, {"formula": "Nb3Zn3C", "space_group": "Fd-3m", "share_of_atoms": 0.292, "formation_energy_eV_per_atom": -0.413, "structure_is_from": "Alexandria"}, {"formula": "Nb6C5", "space_group": "C2/m", "share_of_atoms": 0.183, "formation_energy_eV_per_atom": -0.699, "structure_is_from": "the Materials Project"}, {"formula": "Nb3GaC", "space_group": "Cmcm", "share_of_atoms": 0.125, "formation_energy_eV_per_atom": -0.582, "structure_is_from": "OQMD"}], "energy_above_that_mixture_meV_per_atom": 45}, "notes_on_the_results": {"notes": ["Through its 3 C, each Nb shares edges with 3 Nb, and corners with 9 Nb (Nb–C–Nb 92 to 179°). That count leaves out Zn and Ga.", "The formation energy is relative to bcc Nb, hcp Zn, α-Ga and graphite.", "No lower state came from starting with parallel spins."]}, "run_times": {"relaxation_and_ground_state": ["r²SCAN single point, 5 runs (8 atoms): from 4 s (363 k-points, light settings) to 22 s (363 k-points, spin-polarised, light settings) on 4 vCPUs, summing to 66 s.", "r²SCAN relaxation (8 atoms, 432 k-points, 4 steps): 3 s on one H100 GPU.", "r²SCAN relaxation (8 atoms, 1,024 k-points, 4 steps): 48 s on 4 vCPUs (Intel Xeon Platinum 8124M).", "r²SCAN single point with band energies (8 atoms, 441 k-points, bands at 164 k-points): 18 s on 4 vCPUs (Intel Xeon 6975P-C).", "Together these used 8.8 vCPU-minutes and 3 s of an H100."]}}